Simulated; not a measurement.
{"formula": "PtCrPaO6", "space_group": "P-31c", "property": "refractive index and optical absorption", "method": {"name": "r²SCAN by independent particles, moved to HSE06's gap, without excitons, local fields, phonons or spin–orbit coupling", "program": "dft", "known_error": "We have no test on magnets, and in our tests on 54 other crystals with direct gaps over 1.2 eV, it missed the refractive index measured below the gap by 3% on average."}, "notes": ["The onsets share the error of HSE06's gap. In our tests on 44 magnetic insulators of 3d metals, HSE06 missed the measured gap, mostly an edge of absorption, by 0.7 eV on average, and was usually too wide.", "The remaining notes are on the crystal's structure and ground state.", "Few compounds of Pa have been made, so a missing competing phase is likelier than usual.", "r²SCAN can choose the wrong magnetic order, or give one to a crystal that really has none."], "caution": "The crystal's structure or ground state is in some doubt; see the notes after the results.", "structure": {"cell": {"a": 5.242, "c": 8.842}, "sites": [["Pt", "2c", "1/3", "2/3", 0.25], ["Cr", "2b", 0, 0, 0], ["Pa", "2d", "2/3", "1/3", 0.25], ["O", "12i", 0.0212, 0.3337, 0.122]], "relaxed_in": "r²SCAN", "starting_structure": "a calculated one from the Alexandria database"}, "values": {"refractive_index_at_long_wavelengths": 2.44, "electronic_permittivity": 5.95, "refractive_index_at_589_nm": 2.55, "refractive_index_at_589_nm_by_polarisation": {"across c": 2.6, "along c": 2.44}, "birefringence_at_long_wavelengths": 0.144, "birefringence_at_589_nm": 0.154, "abbe_number": 17, "onset_of_direct_absorption_at_1_per_μm_eV": 3.44, "onset_above_band_gap_eV": 0.17, "onset_of_direct_absorption_at_10_per_μm_eV": 3.66, "direct_absorption_at_589_nm_per_μm": 0, "efficiency_of_an_ideal_solar_cell_0.5_μm_thick_by_direct_absorption_percent": 1.5}, "ground_state": {"method": "r²SCAN", "program": "dft", "energy_above_hull_meV_per_atom": 149, "magnetic_order": "antiferromagnetic"}, "notes_on_the_results": {"notes": ["Every transition is moved up by 1.71 eV, which makes the least direct gap 3.35 eV, as in HSE06. The band gap in HSE06 is 3.27 eV, and without phonons nothing is absorbed between the two.", "The transition across r²SCAN's least direct gap, at M, is forbidden or nearly so: its Kane energy 2|p|²/m is under 0.01 eV. The first transition at that point whose mean Kane energy is 1 eV or more lies 2.91 eV higher.", "Some polarisation reaches 1 per μm at 3.43 eV, and at 3.58 eV all of them do, a spread of 0.16 eV. By axis, it is first reached at 3.43 eV across c and 3.58 eV along c.", "Up to 10 eV, the mean ε₂, smoothed by 0.1 eV, has peaks of 4.4 at 4.2 eV, 4.4 at 4.9 eV, 6.9 at 5.9 eV and 8.5 at 7.4 eV.", "The shift exceeds the gap that it corrects, so the strength of the absorption near the edge is uncertain. Where that absorption is strong, the index is uncertain too, even at long wavelengths. In a magnet one shift for all transitions is crude, and those within an ion's own shell, which colour many such crystals, are missing. If p, d or f levels of Pt and Pa form a band edge, spin–orbit coupling mixes them, which can brighten a weak or forbidden transition, though not one that parity forbids, and can shrink the spread between polarisations. r²SCAN misplaces the f levels of Pa, so the transitions from or to them are unreliable.", "The remaining notes are on the crystal's structure and ground state.", "Without a U, the gap in r²SCAN of a compound with moments on an open d shell can be several times too narrow."]}, "run_times": {"this_property": ["HSE06 single point with band energies (18 atoms, 48 k-points, bands at 2 k-points, spin-polarised): 2.2 min on 16 vCPUs (Intel Xeon).", "r²SCAN single point with independent-particle optics, 2 runs (18 atoms, 245 k-points, spin-polarised): 31 s (1 k-point for the optics, 69 empty bands) and 11 min (93 empty bands, k·p interpolation between the k-points) on 16 vCPUs (Intel Xeon).", "Together these used 3.6 vCPU-hours."]}}